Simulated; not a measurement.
{"formula": "CaRh2Sn4", "space_group": "Pnma", "property": "orbital make-up of the electronic states", "method": {"name": "r²SCAN, with Löwdin's projections of the states", "program": "our DFT code", "known_error": "In our tests on 61 crystals, our DFT code and VASP agreed within 0.05 eV on a centre and 1 point on a share nine times in ten, but another choice of orbitals often changes a share by 10 to 60% of itself, and typically moves a centre by 0.1 eV, or by 0.3 for an early metal's d and 0.7 for a metal's p."}, "notes": ["Our DFT code projects the states on free atoms' orbitals, made orthogonal by Löwdin's method, and our own script averages over energy, so counts and shares are approximate.", "A shell's centre is the mean energy of the middle 80% of its filled states, over all its element's atoms, and its marks are the means around their 10% and 90% points. Its count includes its share of the bonds, so a formally empty shell has one too.", "Energies are from the Fermi level, and states are counted down to −12 eV, or −17 for Sn 5s and Sn 5p. A shell may have gaps between its marks, so its centre is a mean and needn't be a level. Weight in a distant band can pull a mark far out, and the centre too.", "Densities of states are of both spins, and are converged to about 5%, except beside narrow peaks and in dips. Those at the Fermi level are averaged over about 0.1 eV, so beside a steep edge they take in its tail.", "The rest of the states lies in shells that aren't named, such as most elements' outer s, or in no orbital, as between the atoms. Most metals' empty p shells aren't projected on, so their neighbours' counts and shares take in part of that weight.", "The empty d shell of Ca is projected on for the shares, and not for the counts.", "The d shell of Ca is wide enough to take in part of the neighbours' states, so its weight at the Fermi level can be too high.", "These states are calculated without spin–orbit coupling, which would split Sn 5p."], "structure": {"cell": {"a": 18.45, "b": 4.424, "c": 7.237}, "sites": [["Ca", "4c", 0.1432, 0.25, 0.0093], ["Rh", "4c", 0.214, 0.25, 0.5199], ["Rh", "4c", 0.4641, 0.25, 0.7548], ["Sn", "4c", 0.0675, 0.25, 0.479], ["Sn", "4c", 0.3062, 0.25, 0.2289], ["Sn", "4c", 0.3174, 0.25, 0.8064], ["Sn", "4c", 0.4672, 0.25, 0.3718]], "relaxed_in": "r²SCAN", "starting_structure": "a calculated one from the Alexandria database"}, "values": {"filled_shells": {"Rh 4d": {"electrons_per_atom": 8.5, "centre_eV": -2.57, "lower_mark_eV": -4.5, "upper_mark_eV": -1.2}, "Sn 5s": {"electrons_per_atom": 1.5, "centre_eV": -7.56, "lower_mark_eV": -9.9, "upper_mark_eV": -2.7}, "Sn 5p": {"electrons_per_atom": 2.7, "centre_eV": -3.23, "lower_mark_eV": -7.2, "upper_mark_eV": -0.7}}, "states_at_the_fermi_level_per_eV_per_atom": 0.29, "mean_states_per_eV_per_atom_in_ranges_from_the_fermi_level": {"−1.5 to 0 eV": 0.57, "−0.3 to 0 eV": 0.32, "0 to 0.3 eV": 0.28, "0 to 1.5 eV": 0.32}, "shares_at_the_fermi_level_percent": {"Sn 5p": 47, "Rh 4d": 30, "Ca 3d": 10, "Sn 5s": 8, "the rest": 6}, "states_at_the_fermi_level_per_eV_per_atom_of_its_element": {"Ca 3d": 0.2, "Rh 4d": 0.3, "Sn 5s": 0.04, "Sn 5p": 0.24}}, "ground_state": {"method": "r²SCAN", "program": "our DFT code", "energy_above_hull_meV_per_atom": 6, "magnetic_order": "none"}, "notes_on_the_results": {"notes": ["Within 1.5 eV of the Fermi level the density of states, per eV and atom and averaged over about 0.1 eV, is highest (0.76) at −1.20 eV. Within 1.5 eV of the Fermi level it is lowest (0.24) at +0.60 eV."]}, "run_times": {"this_property": ["Our DFT code, r²SCAN single point with density of states, 2 runs (28 atoms, 120 k-points, 540-point k-mesh for the density of states): 83 s to 4.9 min each on 16 vCPUs.", "Of these, the runs added for the analysis of the shells (methods run: r²SCAN) used 78 vCPU-minutes.", "Of these, the runs added for the analysis of the Fermi level (methods run: r²SCAN) used 22 vCPU-minutes.", "A calculation may also rest on runs that weren't added for it."]}}